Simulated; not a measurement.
{"formula": "Tl3Hg2PaSe6", "space_group": "C2/m", "property": "relaxed structure and formation energy", "method": {"name": "r²SCAN+rVV10", "program": "dft", "known_error": "On compounds of Pa to Cm in our tests, with or without rVV10, it missed over 50 measured formation enthalpies by 0.07 to 0.08 eV per atom and 147 volumes by 2.2% on average. Its competing phases and elements may have used any of our builds. Put on one zero, their energies agreed within 0.13 meV per atom in nine of ten, but about one magnetic run in fifty ended in another state."}, "notes": ["A learned potential took the relaxation's first steps, and DFT finished it. No distortion of lower symmetry was looked for, except any that an order of spins or orbitals brings, so the crystal may be unstable against one.", "The values with spin–orbit coupling rest on a further run, with no atom moved. All the others leave it out. With Pa to Cm we haven't tested the coupling's effect on the formation energy against measurement, and it can differ much between functionals and between programs.", "The hull is built from a list of measured and predicted phases of these elements, in the same method. Most of those were relaxed by a learned potential and then loosely by DFT, which in a few left the potential's cell as it was.", "In our tests the cohesive energies of Th to Cm missed by up to 1 eV per atom.", "Without spin–orbit coupling, which lowers free atoms of Tl, Pb, Bi and Po, the cohesive energy is too high.", "A label such as Tl1 counts that element's sites, in the structure's order.", "Our list of phases has no other structure of this formula, so none was compared.", "Few compounds of Pa have been made, so a missing competing phase is likelier than usual.", "Protactinium has no stable isotope, so this crystal is radioactive.", "Without spin–orbit coupling, a narrow gap in r²SCAN+rVV10 of a compound of Sb, Te, Hg or Tl can be too wide as well as too narrow."], "values": {"formation_energy_eV_per_atom": -0.708, "energy_above_hull_meV_per_atom": 2, "cohesive_energy_eV_per_atom": 3.34, "band_gap_eV": 1.06, "gap_is_direct": false, "least_direct_gap_eV": 1.23, "density_g_per_cm3": 8.23, "volume_Å3_per_atom": 28.91, "magnetic_order": "none", "formation_energy_with_spin_orbit_eV_per_atom": -0.681, "band_gap_with_spin_orbit_eV": 0.98, "least_direct_gap_with_spin_orbit_eV": 1.15, "dimensions_of_bonding": 3, "is_polar": false, "nearest_neighbours_Å": {"Hg–Se": 2.53, "Pa–Se": 2.69, "Tl–Se": 3.11}, "neighbours": {"Tl1": "6 Se (2 at 3.13 and 4 at 3.30 Å) [TlSe₆ octahedron, angles 74 to 106°]", "Tl2": "6 Se (2 at 3.11, 2 at 3.30 and 2 at 3.45 Å) [TlSe₆ octahedron, uneven bonds, angles 72 to 109°]", "Hg": "6 Se (2 at 2.53, 2 at 3.23 and 2 at 3.32 Å, the nearest two 177° apart)", "Pa": "6 Se (2 at 2.69 and 4 at 2.85 Å) [PaSe₆ octahedron, angles 86 to 94°]", "Se1": "1 Pa at 2.69 Å, 3 Tl (2 at 3.11 and 1 at 3.13 Å) and 2 Hg at 3.32 Å", "Se2": "2 Hg at 2.53 and 3.23 Å, 1 Pa at 2.85 Å and 3 Tl (2 at 3.30 and 1 at 3.45 Å)"}, "shortest_distances_of_other_pairs_Å": {"Tl–Tl": 3.91}, "lowest_mixture_of_other_formulas": [{"formula": "Tl2Hg3Se4", "space_group": "C2/c", "share_of_atoms": 0.5, "formation_energy_eV_per_atom": -0.333, "structure_is_from": "the Materials Project"}, {"formula": "Tl3PaSe4", "space_group": "Cmmm", "share_of_atoms": 0.333, "formation_energy_eV_per_atom": -0.936, "structure_is_from": "Alexandria"}, {"formula": "TlPa2Se5", "space_group": "I4/mcm", "share_of_atoms": 0.111, "formation_energy_eV_per_atom": -1.406, "structure_is_from": "Alexandria"}, {"formula": "PaSe3", "space_group": "P2_1/m", "share_of_atoms": 0.056, "formation_energy_eV_per_atom": -1.356, "structure_is_by_analogy": true}], "energy_above_that_mixture_meV_per_atom": 2}, "structure": {"cell": {"a": 6.855, "b": 13.139, "c": 7.907, "beta": 103.01}, "sites": [["Tl", "2a", 0, 0, 0], ["Tl", "4g", 0, 0.322, 0], ["Hg", "4h", 0, 0.1569, 0.5], ["Pa", "2d", 0, 0.5, 0.5], ["Se", "4i", 0.308, 0, 0.7613], ["Se", "8j", 0.2516, 0.3481, 0.6932]], "relaxed_in": "r²SCAN+rVV10", "before_relaxation": {"source": "a calculated one from the Alexandria database", "space_group": "C2/m", "cell": {"a": 7.004, "b": 13.568, "c": 7.941, "beta": 102.53}, "sites": [["Tl", "2a", 0, 0, 0], ["Tl", "4g", 0, 0.3247, 0], ["Hg", "4h", 0, 0.1615, 0.5], ["Pa", "2d", 0, 0.5, 0.5], ["Se", "4i", 0.3147, 0, 0.7635], ["Se", "8j", 0.2494, 0.3512, 0.6909]]}}, "notes_on_the_results": {"notes": ["Through its 6 Se, each Tl shares edges with 6 Tl, 4 Hg and 2 Pa, and corners with 4 Hg and 2 Pa. Through its 6 Se, Hg shares edges with 6 Tl, 3 Hg and 3 Pa, and corners with 6 Tl. Through its 6 Se, Pa shares edges with 6 Tl and 6 Hg, and corners with 6 Tl.", "The formation energy is relative to hcp Tl, solid Hg, tetragonal Pa and trigonal Se.", "No moments survive from a start with parallel spins.", "The band gap is indirect, from the zone-boundary point k = (0, 0, 0.5) to the zone-boundary point k = (0, 1, 0.5). The least direct gap lies at a point near k = (0, 0.33, 0.5). Here k is in the reciprocal axes of the conventional cell."]}, "run_times": {"relaxation_and_ground_state": ["The learned potential PET-MAD, first guess at the structure, which DFT may not use (12 atoms): 13 s on 4 vCPUs (AMD EPYC).", "r²SCAN+rVV10 single point, 2 runs (12 atoms): 13 s (3×3×3 k-mesh) and 28 s (30 k-points, spin-polarised) on 4 vCPUs (Intel Xeon).", "r²SCAN+rVV10 relaxation, 2 runs (12 atoms): 13 s (108 k-points, 4 steps) and 18 s (30 k-points, 9 steps) on 16 vCPUs (Intel Xeon).", "r²SCAN+rVV10 single point with band energies (12 atoms, 30 k-points, bands at 69 k-points): 14 s on 16 vCPUs (Intel Xeon).", "r²SCAN+rVV10 single point with band energies, 2 runs (12 atoms, 30 k-points): 20 s (bands at 9 k-points) and 29 s (bands at 19 k-points) on 4 vCPUs (Intel Xeon).", "r²SCAN+rVV10+SOC single point with band energies (12 atoms, 3×3×3 k-mesh, bands at 12 k-points): 20 s on 16 vCPUs (Intel Xeon).", "Together these used 24 vCPU-minutes."]}}